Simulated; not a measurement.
{"formula": "Pd12CuBi3", "space_group": "P4/mmm", "property": "relaxed structure and formation energy", "method": {"name": "r²SCAN", "program": "dft", "known_error": "On alloys and other crystals with few anions or none in our tests, it missed measured formation enthalpies by 0.05 eV per atom and volumes by 1.5% on average. Its competing phases and elements may have used any of our builds. Put on one zero, their energies agreed within 0.13 meV per atom in nine of ten, but about one magnetic run in fifty ended in another state."}, "notes": ["A learned potential took the relaxation's first steps, and DFT finished it. No distortion of lower symmetry was looked for, except any that an order of spins or orbitals brings, so the crystal may be unstable against one.", "The values with spin–orbit coupling rest on a further run, with no atom moved. All the others leave it out. In our tests on four compounds of Pb, formation energies lay 0.12 eV per atom below measured enthalpies on average without the coupling, and 0.03 below with it.", "The hull is built from a list of measured and predicted phases of these elements, in the same method. Most of those were relaxed by a learned potential and then loosely by DFT, which in a few left the potential's cell as it was.", "In our tests the cohesive energies of 22 transition metals missed by 0.4 eV per atom on average, and a compound carries its elements' errors in proportion.", "Without spin–orbit coupling, which lowers free atoms of Tl, Pb, Bi and Po, the cohesive energy is too high.", "A label such as Pd1 counts that element's sites, in the structure's order.", "The formation energy is relative to fcc Pd (ferromagnetic in r²SCAN, unlike the real metal; the moments lower that metal by about 10 meV per Pd atom), fcc Cu and rhombohedral Bi.", "Our list of phases has no other structure of this formula, so none was compared."], "values": {"formation_energy_eV_per_atom": -0.2, "energy_above_hull_meV_per_atom": 10, "cohesive_energy_eV_per_atom": 3.95, "band_gap_eV": 0.0, "states_at_fermi_level_per_eV_per_atom": null, "unenhanced_sommerfeld_coefficient_mJ_per_K2_per_mol_of_atoms": null, "density_g_per_cm3": 12.4, "volume_Å3_per_atom": 16.46, "magnetic_order": "none", "formation_energy_with_spin_orbit_eV_per_atom": -0.156, "band_gap_with_spin_orbit_eV": 0.0, "states_at_fermi_level_with_spin_orbit_per_eV_per_atom": null, "dimensions_of_bonding": 3, "is_polar": false, "nearest_neighbours_Å": {"Pd–Cu": 2.71, "Pd–Pd": 2.71, "Pd–Bi": 2.79}, "neighbours": {"Pd1": "8 Pd at 2.71 Å and 4 Cu at 2.87 Å [cuboctahedron]", "Pd2 and Pd3": "4 Bi at 2.87 to 2.88 Å and 8 Pd at 2.84 to 2.97 Å [cuboctahedron]", "Pd4": "8 Pd (2 at 2.71, 4 at 2.87 and 2 at 2.97 Å), 2 Cu at 2.71 Å and 2 Bi at 2.79 Å [cuboctahedron]", "Pd5": "8 Pd (2 at 2.84, 4 at 2.87 and 2 at 2.89 Å) and 4 Bi (2 at 2.89 and 2 at 3.02 Å) [cuboctahedron]", "Cu": "12 Pd (8 at 2.71 and 4 at 2.87 Å) [cuboctahedron]", "Bi1 and Bi2": "12 Pd at 2.79 to 3.02 Å [cuboctahedron]"}, "shortest_distances_of_other_pairs_Å": {"Cu–Bi": 3.72}, "lowest_mixture_of_other_formulas": [{"formula": "Pd5Bi", "space_group": "C2/m", "share_of_atoms": 0.375, "formation_energy_eV_per_atom": -0.195, "structure_is_from": "Alexandria"}, {"formula": "Pd3Bi", "space_group": "Pmma", "share_of_atoms": 0.375, "formation_energy_eV_per_atom": -0.239, "structure_is_from": "the Materials Project"}, {"formula": "Pd5Cu2Bi", "space_group": "I4/mmm", "share_of_atoms": 0.25, "formation_energy_eV_per_atom": -0.189, "structure_is_by_analogy": true}], "energy_above_that_mixture_meV_per_atom": 10}, "structure": {"cell": {"a": 4.056, "c": 16.011}, "sites": [["Pd", "1a", 0, 0, 0], ["Pd", "1b", 0, 0, 0.5], ["Pd", "2g", 0, 0, 0.2477], ["Pd", "4i", 0, 0.5, 0.1124], ["Pd", "4i", 0, 0.5, 0.3718], ["Cu", "1c", 0.5, 0.5, 0], ["Bi", "1d", 0.5, 0.5, 0.5], ["Bi", "2h", 0.5, 0.5, 0.2324]], "relaxed_in": "r²SCAN", "before_relaxation": {"source": "a calculated one from the Alexandria database", "space_group": "P4/mmm", "cell": {"a": 4.101, "c": 16.186}, "sites": [["Pd", "1a", 0, 0, 0], ["Pd", "1b", 0, 0, 0.5], ["Pd", "2g", 0, 0, 0.2478], ["Pd", "4i", 0, 0.5, 0.1127], ["Pd", "4i", 0, 0.5, 0.3718], ["Cu", "1c", 0.5, 0.5, 0], ["Bi", "1d", 0.5, 0.5, 0.5], ["Bi", "2h", 0.5, 0.5, 0.2329]]}}, "notes_on_the_results": {"notes": ["The relaxed crystal is itself among the listed phases, one from Alexandria.", "No lower state came from starting with parallel or opposed spins.", "No value is given for the states at the Fermi level or the Sommerfeld coefficient, since the states vary too steeply with energy there for an average to describe them."]}, "run_times": {"relaxation_and_ground_state": ["The learned potential PET-MAD, first guess at the structure, which DFT may not use (16 atoms): 12 s on 4 vCPUs (AMD EPYC).", "r²SCAN single point, 5 runs (16 atoms): from 15 s (144 k-points, light settings) to 52 s (144 k-points, spin-polarised, light settings) on 4 vCPUs (Intel Xeon), summing to 2.7 min.", "r²SCAN single point, 4 runs: from 18 s (16 atoms, 768 k-points) to 55 s (32 atoms, 72 k-points, spin-polarised, light settings) on 16 vCPUs, summing to 2.4 min.", "r²SCAN relaxation (16 atoms, 243 k-points, 5 steps): 17 s on 16 vCPUs (Intel Xeon).", "r²SCAN single point with band energies (16 atoms, 196 k-points, bands at 103 k-points): 11 s on 16 vCPUs (AMD EPYC).", "r²SCAN single point with density of states (16 atoms, 98 k-points, 784-point k-mesh for the density of states): 11 s on 16 vCPUs (AMD EPYC).", "r²SCAN+SOC single point with density of states (16 atoms, 98 k-points, 784-point k-mesh for the density of states): 33 s on 16 vCPUs (AMD EPYC).", "Together these used 69 vCPU-minutes."]}}